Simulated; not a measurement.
{"step": "ScCl3* → ScCl2* + Cl*", "covered_by": "Sc*, 12 in the cell, or 10.3 a nm²", "face": "Al₃Sc(111)", "about": "Part of a network of reactions for the thermal atomic layer deposition of Al3Sc on itself. The slab was cut from the crystal at rev-vdW-DF2's lattice (a = 4.094 Å), and is 7.3 Å thick, with its lowest 50% of atoms held and Al and Sc outermost. In rev-vdW-DF2 it had the lowest surface energy of 9 endings of 5 low-index faces that aren't polar, each in its smallest cell, at chemical potentials midway between those of the film's equilibria with its two neighbouring solids. In rev-vdW-DF2's tests of this slab with Cl, CO and an adatom, a finer k-mesh than the energies' moved an energy of adsorption by up to 0.03 eV (2.3%), a wider cell (where the site was the same) by 0.04 eV (2.8%), and more held layers by 0.11 eV (7.6%), where the percentages are of those energies' mean size.", "method": "Plane-wave PAW DFT in our DFT code. rev-vdW-DF2 made the structures and vibrations, from starts that learned potentials proposed, and r²SCAN+rVV10, optB88-vdW and RPBE are single points on those structures. optB88-vdW is close kin to rev-vdW-DF2, so their agreement shows little. RPBE has no dispersion, so it binds large fragments too weakly, to the slab and to each other. A star marks what is adsorbed. Energies are electronic, with no zero-point energy unless they say so. PET-MAD ran with D3 dispersion. The slab is Al48Sc16, with its lowest 32 atoms held, in a cell of 1.16 nm² by 27.5 Å, with a dipole correction. Its k-mesh is 2×2 shifted for structures and 3×3 shifted for energies, which are extrapolated from a Gaussian smearing of 0.2 eV. Each energy had a search for lower electronic states. rev-vdW-DF2's also tested for a magnet, and the other methods have spin only where it found one. But r²SCAN+rVV10, which favours magnets, was tried with spin on this layer in any case. In a bond or a structure the slab's atoms are marked (s) and the layer's (l), and z is from the slab's highest atom under the layer alone. Atoms count as bonded within 1.22 times the sum of their covalent radii plus 0.1 Å, and hollows of different stacking aren't told apart. Wavenumbers are with the slab held still, so by the reduced mass the stretch of a bond to one of its atoms is too low, by up to about half where that atom is much the lighter. The layer is held still too, so the stretch of a heavy atom's bond to one of its light atoms can be several times too low. The layer serves as the surface. Its atoms stay near their places in the lowest arrangement found in which all touch the slab, and none of the slab's moves by over about 1.8 Å. Each energy is taken against that layer alone. Whatever the equation names is added to the whole layer. Whether such a layer would form, or last at a process's temperature, isn't tested here. Each reactant and product is at its lowest found, in a cell of its own with the whole layer.", "the_layer_alone_in_rev-vdW-DF2": {"copies_by_their_bonds": {"Sc to 3 Al": 8, "Sc to 1 Sc": 4}, "contacts_of_bonding_length_between_copies": {"Sc–Sc": 36}}, "search": "The learned potential PET-MAD began 18 scans and 40 guesses with the bonds half made, and refined the lowest. DFT tried 2 of its lowest paths, and a lower one may exist. Moves between sites are taken to be faster than the step.", "known_errors": ["Against 15 barriers of small molecules on Ru, Rh, Ir and NiAl, derived from measurements (three are those of functionals that match molecular beams, one of them RPBE), the mean absolute error was 0.41 eV (46% of the mean size) in rev-vdW-DF2, 0.50 (55%) in r²SCAN+rVV10, 0.35 (39%) in optB88-vdW and 0.16 (18%) in RPBE. On average rev-vdW-DF2 put the 7 from the gas 0.56 eV (77%) too low, the 5 splittings on the surface 0.29 eV (31%) too low and the 3 recombinations 0.28 eV (22%) too high. In rev-vdW-DF2, 29 differences between them of over 0.2 eV (0.87 on average) were 58% off, and 86% had the right sign. So rev-vdW-DF2 missed our pass mark (0.2 eV and 25%, with differences under 50% off and 85% right in sign). RPBE met it. Trends between faces are barely tested. No measured case had a halogen, a precursor or a large ligand, or was on Mo or a silicide.", "In all 26 whole reactions that were checked against tabulated enthalpies (of metal halides, carbonyls and RuO₄), all four methods put the way from the gaseous precursor to the film too far uphill, by a mean 1.6 to 1.9 eV a molecule (47% to 57% of the mean size). Their spread doesn't show this error, and how it's shared among the steps is unknown.", "That check is of clean faces. Among spectators only two values were checked, water's binding among O on Ru and CO's barrier to burning among O on Rh (with 0.44 of a layer, against the measured 0.5), and the mean absolute error was 0.18 eV (20% of the mean size) in rev-vdW-DF2, 0.33 (37%) in r²SCAN+rVV10, 0.18 (21%) in optB88-vdW and 0.27 (30%) in RPBE. These are too few for a pass.", "A lower arrangement may exist. A fragment that is no step's reactant has seldom had such a start.", "Of 161 random states and tops on covered faces, a search twice as long from another seed found one lower by over 0.1 eV for 29 (18%), by 1.12 eV at most, and only a higher one for 25. It found one for 1 of the 2 that had none.", "In 14 random cases with no spin in the narrower cells, VASP's r²SCAN+rVV10 gave the saddles' heights over their two ends within 0.008 eV of this program's on average (1.0% of their mean size), and 0.04 eV at worst."], "outcome": "The top is a saddle that was converged on DFT's forces, with a negative curvature along its mode. DFT relaxations from its two sides gave the structures before and after it. Those could stop at 0.05 eV/Å, so either may be a shelf and no true minimum.", "top_above_the_reactants_eV": {"covered": {"rev-vdW-DF2": 0.39, "r²SCAN+rVV10": 0.4, "optB88-vdW": 0.38, "RPBE": 0.6, "range": "0.22 eV, 50% of their mean size (0.02 eV without RPBE)"}, "clean": {"rev-vdW-DF2": 0.69, "r²SCAN+rVV10": 0.73, "optB88-vdW": 0.72, "RPBE": 0.7}}, "top_above_the_free_molecule_eV": {"covered": {"rev-vdW-DF2": -3.9, "r²SCAN+rVV10": -4.11, "optB88-vdW": -4.03, "RPBE": -2.92, "range": "1.19 eV, 32% of their mean size (0.21 eV without RPBE)", "signs": "agree"}, "clean": {"rev-vdW-DF2": -2.28, "r²SCAN+rVV10": -2.38, "optB88-vdW": -2.34, "RPBE": -1.12}}, "rise_of_the_top_from_the_clean_face_eV": {"rev-vdW-DF2": -1.62, "r²SCAN+rVV10": -1.72, "optB88-vdW": -1.69, "RPBE": -1.81, "range": "0.19 eV, 11% of their mean size (0.10 eV without RPBE)", "signs": "agree"}, "rates": {"about": "By transition-state theory, at kT/h over the highest in free energy of the top and the two sides, with no tunnelling, diffusion or count of equivalent paths. Where two fragments meet, a constant is per site, and is to be multiplied by both coverages. The adsorbate's atoms vibrate harmonically on a rigid slab, with imaginary modes and those under 50 cm⁻¹ raised to that, which understates the entropy of what is loosely bound. They leave out the layer's own vibrations and the entropy of its arrangements. The products apart have no energy here, so no rise to them is counted.", "°C": [200, 300, 400], "forward": {"rev-vdW-DF2_zero_point_change_to_the_top_eV": -0.01, "rev-vdW-DF2_prefactor_over_the_top_at_300_°C_per_s": "2.7e+12", "log10_rate_constant_per_s": {"rev-vdW-DF2": [8.3, 9.1, 9.6], "r²SCAN+rVV10": [8.2, 9.0, 9.5], "optB88-vdW": [8.5, 9.2, 9.7], "RPBE": [6.2, 7.3, 8.1], "range": [2.3, 1.9, 1.6], "range_without_RPBE": [0.3, 0.2, 0.2]}}, "from_the_gas": {"about": "Of an ideal gas that is trapped at every collision, and then either leaves or takes this step, on 15 sites a nm².", "collisions_per_site_and_s_at_10_Pa": [6600.0, 6000.0, 5500.0], "log10_chance_per_collision": {"rev-vdW-DF2": [0.0, 0.0, 0.0], "r²SCAN+rVV10": [0.0, 0.0, 0.0], "optB88-vdW": [0.0, 0.0, 0.0], "RPBE": [0.0, 0.0, 0.0], "range": [0.0, 0.0, 0.0], "range_without_RPBE": [0.0, 0.0, 0.0]}}}, "in_rev-vdW-DF2": {"apart": {"ScCl3*": "Sc to 4 Sc; Cl to 1 Sc (×3)"}, "along_the_path": {"before": {"eV_against_the_top_on_the_structures_mesh": -0.39, "parting_Sc1–Cl3_Å": 2.49, "bonded": "Sc to 4 Sc; Cl to 1 Sc (×3)"}, "top": {"eV_against_the_top_on_the_structures_mesh": 0.0, "parting_Sc1–Cl3_Å": 3.19, "bonded": "Sc to 4 Sc; Cl to 1 Sc (×2); Cl to 2 Sc"}, "after": {"eV_against_the_top_on_the_structures_mesh": -0.29, "parting_Sc1–Cl3_Å": 4.43, "bonded": "Sc to 4 Sc; Cl to 1 Sc (×2); Cl to 3 Sc"}}, "at_the_top": {"bonds_to_the_slab_Å": {"Sc1–Sc(l)": [2.81, 3.39, 3.47, 3.53], "Cl2–Sc(l)": [2.5], "Cl3–Sc(l)": [2.52, 2.65], "Cl4–Sc(l)": [2.49]}, "own_bonds_Å": {"Sc1–Cl2": 2.48, "Sc1–Cl4": 2.49}, "bader_charge_e": -1.58, "bader_charges_e": {"Sc1": 0.79, "Cl2": -0.77, "Cl3": -0.85, "Cl4": -0.76}, "work_function_eV": {"the_layer_alone": 3.72, "with_it": 3.89}, "moment_of_the_cell_μB": 0.31, "wavenumbers_cm-1": "90i 47 50 77 88 117 160 180 184 203 258 284", "structure_Å": "Sc1 0.00 0.00 4.82; Cl2 0.04 2.31 5.73; Cl3 1.47 -2.82 4.62; Cl4 -1.94 -1.35 5.61; Sc(l) -0.06 0.20 2.02; Sc(l) -0.06 3.15 3.37; Sc(l) 2.71 -1.34 2.99; Sc(l) -2.65 -1.39 3.23; Sc(l) -0.02 -3.09 2.44"}}, "doubts": ["Some of these results are doubtful; see the notes after them."], "notes_on_the_results": {"doubts": ["ScCl3* has a moment in r²SCAN+rVV10 that differs from rev-vdW-DF2's by over 2 μB, so that energy may include the slab's own magnetism.", "On PET-MAD 38 of 112 starts of ScCl3* broke up, so it may split as it lands. Its state is only the lowest that stayed whole.", "The layer alone has a moment in r²SCAN+rVV10 that differs from rev-vdW-DF2's by over 2 μB, so that energy may include the slab's own magnetism."]}, "run_times": ["a search for a fragment's layers with the learned potential PET-MAD (84 atoms): 1,214 s on 16 vCPUs (AMD EPYC).", "anneals by molecular dynamics, and relaxations with a learned potential, and not DFT (76 atoms): 94 s on one shared H100.", "relaxations with a learned potential, and not DFT (76 atoms): 1 s on one shared H100.", "rev-vdW-DF2 relaxation of a slab in our DFT code, 5 runs (76 atoms): 102 to 220 s each on 16 vCPUs (AMD EPYC, Intel Xeon).", "rev-vdW-DF2 single point on a slab in our DFT code, with a search for lower electronic states, 4 runs (76 to 80 atoms): 24 to 715 s each on 16 vCPUs (AMD EPYC, Intel Xeon).", "a search for a fragment's poses with the learned potential PET-MAD (80 atoms): 1,073 s on 16 vCPUs (Intel Xeon).", "a search for a step's saddles with the learned potential PET-MAD (80 atoms): 742 s on 16 vCPUs (AMD EPYC).", "rev-vdW-DF2 search for a saddle and its ends in our DFT code, with the learned potential PET-MAD choosing the steps (80 atoms): 1,432 s on 16 vCPUs (AMD EPYC).", "r²SCAN+rVV10 single point on a slab in our DFT code, with a search for lower electronic states, 3 runs (76 to 80 atoms): 164 to 2,993 s each on 16 vCPUs (AMD EPYC, Intel Xeon).", "optB88-vdW single point on a slab in our DFT code, with a search for lower electronic states, 2 runs (76 to 80 atoms): 48 to 547 s each on 16 vCPUs (AMD EPYC, Intel Xeon).", "RPBE single point on a slab in our DFT code, with a search for lower electronic states, 2 runs (76 to 80 atoms): 55 to 500 s each on 16 vCPUs (AMD EPYC, Intel Xeon).", "rev-vdW-DF2 force constants of an adsorbate by finite differences in our DFT code (80 atoms): 553 s on 16 vCPUs (AMD EPYC)."]}